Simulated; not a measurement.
{"formula": "BiRuO5", "space_group": "P1", "property": "magnetic ground state among collinear orders", "method": {"name": "r²SCAN+rVV10", "program": "dft", "known_error": "On insulators without a U in our tests, it told rightly whether a magnet has a net moment or is an antiferromagnet in 124 of 135, missed measured ordered moments by 0.4 μB on average, and gave an order to 9 of 22 that really have none. Its competing phases and elements may have used one too. Put on one zero, their energies agreed within 0.13 meV per atom in nine of ten, but about one magnetic run in fifty ended in another state."}, "notes": ["The moments are spins alone, and a site's is that within a sphere whose radius is about 0.4 of its atom's shortest bond. That holds only a third to three quarters of a 4d or 5d ion's spin.", "A label such as Ru1 counts that element's sites, in the structure's order.", "The values with spin–orbit coupling rest on a further run, with no atom moved and the spins started along c. All the others leave it out.", "The ground state's two gaps alone don't show whether spin–orbit coupling has inverted the bands.", "Without a U, the gap in r²SCAN+rVV10 of a compound with moments on an open d shell can be several times too narrow.", "The magnetic orders were compared without spin–orbit coupling, which is strong on Ru, and can change which is lowest."], "caution": "Some of these results are doubtful; see the notes after them.", "values": {"magnetic_order": "antiferromagnetic", "kind_of_order_is_decided_in_this_method": true, "net_moment_μB_per_formula_unit": 0.0, "site_moments_μB": {"Ru1": [0.43, -0.43], "Ru2": [0.43, -0.43], "O4": [0.16, -0.16], "O5": [0.1, -0.1], "O6": [0.17, -0.17], "O7": [0.09, -0.09]}, "with_spin_orbit": {"sizes_of_spin_moments_μB": {"Ru": 0.43, "O": {"from": 0.01, "to": 0.18}}}, "without_it_on_the_same_k_points": {"sizes_of_spin_moments_μB": {"Ru": 0.43, "O": {"from": 0.01, "to": 0.18}}}, "list_of_orders": [{"order": "the ground state's order (spins opposed in all of the Ru1–Ru2 pairs at 4.40 Å, none at 4.60 Å and none of the Ru1–Ru1 pairs at 5.64 Å)", "energy_meV_per_magnetic_atom": -3.3}, {"order": "spins opposed in all of the Ru1–Ru2 pairs at 4.40 Å, all at 4.60 Å and none of the Ru1–Ru1 pairs at 5.64 Å", "energy_meV_per_magnetic_atom": -1.4}, {"order": "parallel spins", "energy_meV_per_magnetic_atom": 0}]}, "structure": {"cell": {"a": 5.632, "b": 5.713, "c": 8.092, "alpha": 111.01, "beta": 90.32, "gamma": 113}, "sites": [["Bi", "1a", 0, 0, 0], ["Bi", "1a", 0.4127, 0.7757, 0.6358], ["Ru", "1a", 0.4056, 0.6367, 0.0677], ["Ru", "1a", 0.7871, 0.3442, 0.5823], ["O", "1a", 0.0793, 0.3418, 0.5019], ["O", "1a", 0.0512, 0.743, 0.7529], ["O", "1a", 0.2399, 0.3286, 0.8787], ["O", "1a", 0.259, 0.4753, 0.215], ["O", "1a", 0.2801, 0.8886, 0.1281], ["O", "1a", 0.5765, 0.0014, 0.4353], ["O", "1a", 0.6277, 0.5061, 0.5052], ["O", "1a", 0.5832, 0.8164, 0.8846], ["O", "1a", 0.7112, 0.2635, 0.7703], ["O", "1a", 0.7385, 0.7283, 0.1396]], "relaxed_in": "r²SCAN+rVV10", "starting_structure": "a calculated one from the Alexandria database"}, "ground_state": {"method": "r²SCAN+rVV10", "program": "dft", "energy_above_hull_meV_per_atom": 159}, "notes_on_the_results": {"notes": ["By their coarse meshes of k-points, the list's energies can be several meV off.", "The crystal's relaxation moved far from the starting structure.", "Spins are opposed in all of the Ru1–Ru2 pairs at 4.40 Å and in none at 4.58 Å. The spins form (001) layers 3.6 to 3.8 Å apart, two up and two down.", "This is the lowest state found from 24 collinear starts. The list's distances and energies, per Ru, are from rougher runs with fewer k-points, on the structure relaxed from parallel spins. With the two compared states relaxed and with the full k-points, this state lies 3.7 meV per Ru below parallel spins. The list leaves out further states, from 0.0 up."]}}